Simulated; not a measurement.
{"material": "amorphous SiO₂/largely crystalline HfO₂ with an oxide layer of 50% B and 50% In", "family": "dipole layers between amorphous silica and largely crystalline hafnia", "design": {"dopant": "B", "codopant": "In", "share": 50}, "added_cations_1e14_per_cm2": {"B": 3.63, "In": 3.63}, "method": "Learned potentials made this structure. NEP89 quenched the two films, and PET-MAD relaxed them, and then, with every mass set to 25 u, melted the middle of the stack at 5000 K, held it at 3200 K for 4.5 ps, cooled it to 1400 K in 9 ps and then to 100 K, and relaxed it. r²SCAN at 500 eV (PAW, Γ point, dipole correction) then relaxed it for up to 12 steps, towards 0.12 eV/Å. Atoms tagged 0 stayed where the potentials put them, and those tagged 2 moved as one body. The undoped stacks' and crystalline oxides' values were calculated beforehand in the DFT code, with the same PAW files. A threshold shift is the vacuum step of a blank, which is the same stack with a layer of HfO₂, less this stack's.", "check_against_measurements": "This method missed its check: for six elements, differences between mean shifts were 0.32 V off, where 0.25 was allowed and predicting no change gives 0.44. That supports a large change's direction, and not its size. The other quantities are unchecked. No measured shift was compared for B. No measured shift was compared for In.", "limits": "There is no silicon channel, gate metal or fixed charge, and the layer was put at the interface by hand. The potentials have no explicit long-range electrostatics. PET-MAD's energies favour large dipoles more than r²SCAN's do, so it probably exaggerates differences between layers. The slab's free faces can set its gap. The melt's height is fixed by an assumed volume for each oxide, which the added thickness mostly repeats.", "note": "This is one small glass. Its step scatters from glass to glass by 0.6 to 1.2 V, depending on the layer, so only the mean of many is a prediction. A state's shares are as the DFT code divides it among the atoms, and another division would give other shares.", "zero_of_the_shifts": "The blank only adds HfO₂ to HfO₂, which should shift nothing, yet its vacuum step lies 0.26 ± 0.05 V from that of the stack with no layer, for an unknown cause. So the zero of these shifts is unsure by about that much, and those from the blank were mostly more negative than the measured ones. This layer's mean shift is negative from the blank and positive from the stack with no layer, so the calculation doesn't show which way it moves a threshold.", "threshold_shift_of_all_cells_V": {"mean": -0.071, "standard_error": 0.074, "cells": 126, "mean_from_the_stack_with_no_layer": 0.189}, "r2SCAN": {"vacuum_step_hafnia_less_silica_eV": -2.761, "slab_gap_eV": 3.304, "highest_filled_state_shares": {"O": 0.92, "Si": 0.0, "Hf": 0.02, "B": 0.03, "In": 0.02}, "lowest_empty_state_shares": {"O": 0.39, "Si": 0.0, "Hf": 0.6, "B": 0.0, "In": 0.01}, "threshold_shift_V": 1.116, "largest_force_left_eV_per_angstrom": 0.09, "dopants": {"B": {"effective_coordination_number": 2.91, "oxygen_bond_angstrom": 1.375, "share_of_its_oxygens_on_Si": 0.09, "share_of_its_oxygens_on_Hf": 0.64}, "In": {"effective_coordination_number": 4.68, "oxygen_bond_angstrom": 2.13, "share_of_its_oxygens_on_Si": 0.26, "share_of_its_oxygens_on_Hf": 0.68}}, "Si_O_Si_bridges": 44, "oxygens_on_one_Si": 8, "O_O_bonds": 0}, "structure_from_the_learned_potentials": {"cell_angstrom": [10.5, 10.5, 29.0], "elements": "O O O O O O Si Si Si O O O Si O Si Si Si Si O O O O O Si O O O Si O O Si O O O Si O O O Si O O Si O O O O O Si Si O Si O O O O O Si O O Si O Si O Si Si Si O O Si O O O O Hf Hf O Hf Hf O O Hf O O O Hf O O O O O O O Hf O Hf O O O O O Hf Hf O O O Hf Hf Hf O Hf O Hf O O O Hf O Hf O O O O O Hf O O O O O Hf O O Hf O Hf O O O Hf O O Hf Hf O B O B O O O O In B In O In O O O O O In O B", "tags": "11001100000011010001100001110101101101101100000100001011100001010101011112222112122221212122212121222122211211112112121221211112221211111111221211111111111111111111", "positions_angstrom": [[3.982, 9.326, 17.973], [3.291, 9.894, 12.448], [2.245, 6.961, 6.068], [9.739, 0.756, 5.281], [0.054, 1.179, 10.922], [6.61, 10.305, 10.492], [4.377, 3.445, 6.849], [8.325, 4.834, 6.63], [2.793, 5.748, 6.996], [3.972, 4.904, 6.217], [1.731, 2.239, 8.92], [9.006, 8.667, 5.609], [6.014, 1.985, 13.196], [5.696, 2.234, 14.79], [6.05, 4.673, 8.858], [7.308, 10.012, 11.908], [5.438, 9.182, 6.686], [8.047, 7.608, 6.406], [8.058, 1.578, 7.052], [2.724, 6.579, 10.746], [4.697, 1.556, 12.43], [2.16, 9.079, 7.819], [0.265, 2.458, 6.858], [9.608, 6.411, 8.641], [4.755, 3.789, 8.41], [6.898, 4.015, 10.062], [4.741, 6.962, 13.243], [10.432, 10.097, 11.319], [3.973, 8.956, 6.01], [8.738, 4.191, 11.881], [6.451, 1.424, 6.93], [6.433, 3.449, 12.637], [2.135, 7.016, 13.942], [10.213, 9.863, 7.488], [10.094, 4.911, 11.351], [0.598, 3.763, 10.772], [1.187, 9.284, 5.411], [5.43, 5.994, 9.478], [5.806, 7.328, 12.092], [9.506, 5.06, 7.742], [9.603, 5.957, 10.181], [6.224, 3.192, 15.993], [5.422, 9.258, 8.329], [1.712, 4.614, 7.468], [3.032, 2.526, 6.736], [6.487, 8.022, 6.279], [5.645, 2.652, 6.218], [4.017, 6.744, 9.794], [9.346, 2.083, 6.192], [3.34, 6.514, 8.309], [2.411, 8.58, 6.283], [6.914, 4.845, 7.476], [7.092, 0.774, 12.937], [8.411, 7.38, 8.015], [0.548, 9.355, 9.994], [8.873, 9.818, 11.603], [1.193, 2.277, 10.487], [0.404, 7.352, 8.412], [8.251, 6.157, 5.693], [1.647, 2.975, 7.49], [6.047, 0.08, 6.126], [3.59, 0.722, 11.616], [5.942, 1.275, 8.463], [7.175, 4.452, 11.612], [10.173, 9.781, 5.867], [5.483, 0.016, 9.375], [8.738, 3.546, 5.708], [4.085, 0.323, 10.101], [0.667, 8.96, 8.432], [4.86, 7.836, 10.813], [2.437, 1.843, 11.406], [8.742, 7.601, 17.075], [2.254, 5.497, 16.078], [2.05, 4.422, 22.186], [9.048, 4.416, 22.192], [0.299, 0.281, 21.895], [0.304, 7.006, 23.288], [7.325, 3.107, 19.54], [3.692, 1.267, 18.104], [7.302, 5.531, 21.908], [7.374, 8.326, 19.507], [7.302, 0.282, 21.902], [5.553, 5.862, 23.719], [0.283, 3.003, 21.704], [3.8, 1.753, 23.287], [9.615, 4.986, 15.766], [2.049, 0.613, 23.705], [5.862, 7.08, 19.04], [5.547, 3.05, 23.672], [0.731, 6.548, 18.517], [2.059, 8.306, 23.651], [3.818, 8.255, 21.699], [0.295, 1.754, 23.287], [9.733, 2.574, 15.321], [3.808, 7.008, 23.287], [5.641, 1.697, 19.845], [9.054, 8.303, 23.665], [1.94, 1.501, 19.903], [2.054, 5.866, 23.711], [2.042, 3.052, 23.654], [5.554, 9.668, 22.183], [0.108, 7.987, 19.657], [9.05, 0.608, 23.712], [3.803, 0.282, 21.893], [5.558, 8.304, 23.662], [9.279, 0.023, 17.98], [2.014, 0.085, 18.369], [5.553, 4.417, 22.195], [7.264, 9.863, 18.087], [3.643, 2.682, 19.653], [5.379, 4.616, 16.228], [4.024, 8.072, 19.602], [5.545, 0.608, 23.71], [9.081, 9.524, 19.98], [1.999, 4.079, 20.024], [7.298, 1.754, 23.294], [8.734, 1.718, 19.075], [9.049, 9.667, 22.185], [2.341, 9.61, 16.346], [9.057, 5.86, 23.716], [3.808, 3.003, 21.706], [4.218, 7.97, 16.091], [3.806, 5.53, 21.902], [5.551, 0.504, 18.327], [6.291, 2.231, 17.366], [5.458, 4.229, 20.012], [0.36, 9.295, 18.208], [9.041, 3.051, 23.67], [7.296, 3.001, 21.709], [2.052, 9.672, 22.179], [0.237, 4.024, 18.023], [0.3, 5.528, 21.902], [5.303, 5.246, 18.24], [0.422, 1.27, 17.923], [0.177, 2.731, 19.516], [9.073, 4.018, 20.134], [1.064, 3.696, 14.356], [1.095, 1.281, 14.587], [1.997, 5.078, 18.01], [7.313, 4.697, 18.245], [0.298, 8.253, 21.702], [7.306, 7.008, 23.294], [0.69, 5.675, 14.504], [7.308, 8.252, 21.704], [0.527, 2.496, 14.738], [10.368, 7.716, 15.234], [9.466, 8.258, 16.12], [9.42, 9.688, 16.071], [0.706, 9.402, 12.591], [3.71, 3.918, 18.089], [6.727, 8.61, 12.5], [0.741, 9.769, 14.702], [9.053, 3.723, 15.557], [3.845, 6.325, 14.948], [5.556, 9.458, 20.041], [9.198, 5.649, 17.842], [7.706, 3.666, 15.637], [0.163, 5.733, 12.601], [3.492, 6.394, 18.714], [2.173, 9.111, 19.957], [8.846, 6.947, 19.633], [2.593, 8.011, 12.2], [6.745, 6.005, 11.86], [3.48, 8.905, 16.645]]}, "structure_after_r2SCAN": {"cell_angstrom": [10.5, 10.5, 29.0], "elements": "O O O O O O Si Si Si O O O Si O Si Si Si Si O O O O O Si O O O Si O O Si O O O Si O O O Si O O Si O O O O O Si Si O Si O O O O O Si O O Si O Si O Si Si Si O O Si O O O O Hf Hf O Hf Hf O O Hf O O O Hf O O O O O O O Hf O Hf O O O O O Hf Hf O O O Hf Hf Hf O Hf O Hf O O O Hf O Hf O O O O O Hf O O O O O Hf O O Hf O Hf O O O Hf O O Hf Hf O B O B O O O O In B In O In O O O O O In O B", "tags": "11001100000011010001100001110101101101101100000100001011100001010101011112222112122221212122212121222122211211112112121221211112221211111111221211111111111111111111", "positions_angstrom": [[4.434, 9.64, 17.571], [3.442, 10.07, 12.602], [2.245, 6.961, 6.068], [9.739, 0.756, 5.281], [0.046, 1.282, 10.878], [6.73, 10.349, 10.42], [4.377, 3.445, 6.849], [8.325, 4.834, 6.63], [2.793, 5.748, 6.996], [3.972, 4.904, 6.217], [1.731, 2.239, 8.92], [9.006, 8.667, 5.609], [6.104, 2.148, 13.093], [5.837, 2.393, 14.702], [6.05, 4.673, 8.858], [7.384, 10.111, 11.861], [5.438, 9.182, 6.686], [8.047, 7.608, 6.406], [8.058, 1.578, 7.052], [2.772, 6.744, 10.712], [4.755, 1.796, 12.342], [2.16, 9.079, 7.819], [0.265, 2.458, 6.858], [9.608, 6.411, 8.641], [4.755, 3.789, 8.41], [6.993, 4.068, 10.024], [4.857, 6.949, 12.972], [10.478, 10.203, 11.265], [3.973, 8.956, 6.01], [8.864, 4.262, 11.893], [6.451, 1.424, 6.93], [6.521, 3.621, 12.578], [2.34, 7.282, 13.857], [10.213, 9.863, 7.488], [10.199, 4.995, 11.331], [0.709, 3.852, 10.764], [1.187, 9.284, 5.411], [5.413, 5.957, 9.529], [5.957, 7.416, 11.91], [9.506, 5.06, 7.742], [9.608, 5.985, 10.174], [6.493, 3.497, 15.702], [5.422, 9.258, 8.329], [1.712, 4.614, 7.468], [3.032, 2.526, 6.736], [6.487, 8.022, 6.279], [5.645, 2.652, 6.218], [4.055, 6.808, 9.747], [9.346, 2.083, 6.192], [3.34, 6.514, 8.309], [2.411, 8.58, 6.283], [6.914, 4.845, 7.476], [7.134, 0.9, 12.847], [8.411, 7.38, 8.015], [0.56, 9.419, 9.966], [8.955, 9.889, 11.65], [1.224, 2.339, 10.474], [0.404, 7.352, 8.412], [8.251, 6.157, 5.693], [1.647, 2.975, 7.49], [6.047, 0.08, 6.126], [3.672, 0.84, 11.641], [5.942, 1.275, 8.463], [7.321, 4.564, 11.542], [10.173, 9.781, 5.867], [5.526, 0.01, 9.373], [8.738, 3.546, 5.708], [4.158, 0.308, 10.171], [0.667, 8.96, 8.432], [4.972, 7.949, 10.664], [2.446, 1.86, 11.398], [9.014, 8.017, 17.009], [2.521, 5.65, 15.821], [2.449, 4.758, 21.784], [9.446, 4.752, 21.79], [0.697, 0.617, 21.492], [0.702, 7.342, 22.885], [7.678, 3.433, 19.13], [4.096, 1.595, 17.704], [7.7, 5.867, 21.505], [7.828, 8.637, 18.983], [7.7, 0.618, 21.499], [5.952, 6.198, 23.316], [0.682, 3.338, 21.301], [4.198, 2.089, 22.885], [9.793, 5.241, 15.6], [2.447, 0.949, 23.302], [6.251, 7.424, 18.662], [5.946, 3.386, 23.269], [1.087, 6.886, 18.178], [2.457, 8.642, 23.248], [4.216, 8.591, 21.296], [0.693, 2.09, 22.884], [9.972, 2.806, 15.277], [4.207, 7.344, 22.884], [6.005, 2.007, 19.509], [9.453, 8.639, 23.262], [2.353, 1.82, 19.516], [2.453, 6.202, 23.308], [2.441, 3.388, 23.251], [5.952, 10.003, 21.78], [0.516, 8.388, 19.251], [9.449, 0.944, 23.31], [4.202, 0.618, 21.49], [5.957, 8.64, 23.26], [9.664, 0.412, 17.567], [2.41, 0.436, 17.946], [5.952, 4.753, 21.792], [7.658, 10.278, 17.652], [4.055, 2.989, 19.268], [5.679, 4.948, 15.877], [4.446, 8.427, 19.214], [5.944, 0.943, 23.307], [9.476, 9.891, 19.545], [2.402, 4.395, 19.678], [7.696, 2.09, 22.892], [9.134, 2.076, 18.718], [9.448, 10.003, 21.782], [2.769, 9.842, 15.984], [9.455, 6.196, 23.314], [4.206, 3.339, 21.303], [4.569, 8.091, 15.839], [4.204, 5.866, 21.5], [5.939, 0.818, 17.972], [6.688, 2.662, 17.144], [5.849, 4.564, 19.633], [0.756, 9.664, 17.767], [9.44, 3.387, 23.267], [7.694, 3.336, 21.306], [2.45, 10.007, 21.776], [0.648, 4.336, 17.702], [0.699, 5.864, 21.499], [5.674, 5.605, 17.882], [0.823, 1.623, 17.571], [0.555, 3.034, 19.147], [9.446, 4.395, 19.712], [1.241, 3.926, 14.198], [1.362, 1.527, 14.562], [2.378, 5.404, 17.758], [7.662, 5.052, 17.866], [0.696, 8.589, 21.299], [7.705, 7.343, 22.891], [0.889, 5.93, 14.361], [7.706, 8.588, 21.301], [0.763, 2.734, 14.655], [10.593, 7.869, 15.148], [9.729, 8.556, 15.931], [9.72, 9.957, 15.721], [0.87, 9.571, 12.476], [4.101, 4.252, 17.748], [6.778, 8.717, 12.439], [1.146, 9.992, 14.488], [9.269, 3.975, 15.338], [4.1, 6.432, 14.729], [5.991, 9.802, 19.629], [9.581, 5.94, 17.672], [7.929, 3.906, 15.153], [0.298, 5.917, 12.496], [3.868, 6.735, 18.413], [2.569, 9.466, 19.544], [9.27, 7.297, 19.407], [2.784, 8.214, 12.09], [6.973, 6.149, 11.712], [3.893, 9.12, 16.297]]}, "run_times": ["melt and quench of 2 cells with the learned potential PET-MAD, 64 runs (164 atoms): 2,041 to 6,182 s each on 4 vCPUs (AMD EPYC, Intel Xeon).", "r²SCAN relaxation, 128 runs (164 atoms): 115 to 1,090 s each on 16 vCPUs (AMD EPYC, Intel Xeon).", "HSE06 single point, 4 runs (164 atoms): 442 to 849 s each on 16 vCPUs (AMD EPYC, Intel Xeon)."]}